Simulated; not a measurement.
{"material": "I4/mcm TiSb₂(101) on Cmcm TiSi₂(001)", "family": "joints between two conductors", "design": {"substrate": "TiSi2 Cmcm", "film": "TiSb2", "fit": 1}, "method": "One abrupt interface between two stoichiometric slabs in vacuum, at 0 K, with the film strained to the substrate. Indices are on the axes of each space group's standard setting. Each crystal was relaxed beforehand in r²SCAN+rVV10 in VASP. The learned potential PET-MAD ranked its faces and endings, and with D3 chose the arrangement, and but for magnetic metals and some other magnets set the film's thinning and inner displacements and each slab's far face, which DFT holds as they are. r²SCAN+rVV10 in our DFT code (PAW, 480 eV, dipole correction) relaxed up to 6 Å on each side of the interface, and the same atoms of each slab alone, for up to three pairs of endings. The values are those of the pair with the highest work of separation less the cost of its two cuts, which is the potential's less what the bare slabs gain in DFT.", "check_against_measurements": {"summary": "The works were compared with published values for 30 pairs. The 6 pairs of solid elements, whose values rest on estimated surface energies, were 0.27 J/m² off (root mean square), but the 24 of a metal on a carbide, nitride or boride, mostly measured as liquid drops and then raised by 28% (the median by which the solid metals' calculated surface energies exceed their liquids' measured surface tensions), were 1.3 J/m² too high on average, and their differences hardly beat predicting none (1.15 against 1.26 J/m²). The work functions of 41 faces, nearly all of elements, were 0.31 eV off, and 0.11 eV too low on average. Works between other compounds, and the distance, are unchecked. About a fifth of the library was added after this comparison: most of its magnets, ordered alloys and semimetals, every crystal of over 24 atoms, and those with Pr, Nd or a noble gas.", "properties": {"work of separation": {"bar": "missed, with an error in a change of 1.18 J/m², against a bar of 0.45 and 1.44 for predicting no change", "least_change_taken_as_resolved": "1.45 J/m²"}, "contact potential": {"bar": "missed, with an error in a change of 0.41 eV, against a bar of 0.30 and 0.82 for predicting no change", "least_change_taken_as_resolved": "0.45 eV"}}}, "warnings": ["Nothing tests how far the two crystals would react in time, or whether this interface could be grown. Other faces, endings or oxygen contents can give very different values."], "substrate": {"formula": "TiSi2", "space_group": "Cmcm", "lattice_lengths_A": [3.522, 13.501, 3.563], "face": "(001)", "cells_in_the_ending": 1, "outer_planes_before_relaxing": "TiSi₂, TiSi₂ at 1.8 Å", "on_the_relaxed_bare_face": "each element's outermost atom lies at a depth of 0.0 Å for Si and 0.2 Å for Ti", "bare_work_function_eV": 4.56}, "film": {"formula": "TiSb2", "space_group": "I4/mcm", "lattice_lengths_A": [6.677, 6.677, 5.785], "face": "(101)", "cells_in_the_ending": 1, "outer_planes_before_relaxing": "Sb, Ti at 0.4 Å, Sb at 0.9 Å, Sb at 2.2 Å", "on_the_relaxed_bare_face": "each element's outermost atom lies at a depth of 0.0 Å for Sb and 0.5 Å for Ti", "note": "The lattice lengths are the unstrained crystal's, and the bare levels the strained film's.", "bare_work_function_eV": 4.33}, "fit": "4 cells of TiSb₂(101) on 5 of TiSi₂(001), with [11-1] along [510], in 118.9 Å² and 177 atoms; the film is strained by +1.1% and −0.3% in the plane and +0.0% along its normal", "values": {"work_of_separation_J_per_m2": 1.75, "shortest_distance_across_A": 2.56, "contact_potential_eV": -0.23}, "standard_errors": {}, "definitions": {"work_of_separation_J_per_m2": "The energy to part the interface into two relaxed slabs, with the film still strained.", "shortest_distance_across_A": "The shortest distance between an atom of the substrate and one of the film.", "contact_potential_eV": "The film's work function less the substrate's, on the bare faces that join."}, "search": ["the learned potential PET-MAD, with D3's dispersion, relaxed 32 placings, and has a work of separation of 2.25 J/m² for this one", "TiSi₂ ends, before relaxing and in one cell of its face, in TiSi₂, TiSi₂ at 1.8 Å", "TiSb₂ ends, before relaxing and in one cell of its face, in Sb, Ti at 0.4 Å, Sb at 0.9 Å, Sb at 2.2 Å"], "other_endings": [], "bonding": "shortest distance across 2.56 Å (Ti–Si, the film's atom first); contacts within 1.17 times their covalent radii and 0.7 Å of both atoms' shortest: Ti–Si 8.4 per nm² at 2.56–3.09 Å, Sb–Si 6.7 per nm² at 2.56–2.90 Å, Sb–Ti 6.7 per nm² at 2.65–3.35 Å, Ti–Ti 3.4 per nm² at 2.71–3.30 Å", "structure": {"cell_A": [[-8.806, -6.751, 0.0], [8.806, -6.751, 0.0], [0.0, 0.0, 38.4]], "symbols": "Ti Si Si Ti Si Si Ti Si Si Ti Si Si Ti Si Si Ti Si Si Ti Si Si Ti Si Si Ti Si Si Ti Si Si Ti Si Si Ti Si Si Ti Si Si Ti Si Si Ti Si Si Ti Si Si Ti Si Si Ti Si Si Ti Si Si Ti Si Si Ti Si Si Ti Si Si Ti Si Si Ti Si Si Ti Si Si Ti Si Si Ti Si Si Ti Si Si Ti Si Si Ti Si Si Ti Si Si Ti Si Si Ti Si Si Ti Si Si Ti Si Si Sb Ti Sb Sb Ti Sb Sb Ti Sb Sb Ti Sb Sb Ti Sb Sb Ti Sb Sb Ti Sb Sb Ti Sb Sb Ti Sb Sb Ti Sb Sb Ti Sb Sb Ti Sb Sb Ti Sb Sb Ti Sb Sb Ti Sb Sb Ti Sb Sb Ti Sb Sb Ti Sb Sb Ti Sb Sb Ti Sb Sb Ti Sb Sb Ti Sb Sb Ti Sb Sb Ti Sb", "substrate_atoms": 105, "positions_from_the_learned_potential_A": [[5.29, -8.13, 7.28], [-3.52, -6.16, 7.08], [-1.76, -3.38, 7.23], [-1.76, -5.38, 8.97], [7.05, -7.54, 9.0], [-3.52, -3.36, 8.94], [5.28, -8.15, 10.78], [-3.52, -5.94, 10.75], [-1.76, -3.38, 10.76], [-1.76, -5.36, 12.51], [7.04, -7.54, 12.51], [-3.52, -3.37, 12.51], [5.31, -8.15, 14.26], [-3.54, -5.95, 14.26], [-1.77, -3.39, 14.27], [-1.8, -5.4, 15.96], [7.1, -7.56, 16.02], [-3.49, -3.41, 16.1], [5.45, -8.2, 17.76], [-3.65, -6.16, 18.06], [-1.49, -3.54, 17.8], [0.0, -1.38, 7.28], [0.0, -6.16, 7.08], [1.76, -3.38, 7.23], [1.76, -5.38, 8.97], [-7.04, -7.54, 9.0], [0.0, -3.36, 8.94], [0.0, -1.4, 10.78], [-0.0, -5.94, 10.75], [1.76, -3.38, 10.76], [1.76, -5.36, 12.51], [-7.04, -7.54, 12.51], [-0.0, -3.37, 12.51], [0.01, -1.4, 14.24], [-0.0, -5.96, 14.26], [1.76, -3.4, 14.24], [1.79, -5.42, 15.98], [-7.11, -7.44, 16.05], [0.03, -3.39, 15.95], [-0.01, -1.45, 17.75], [-0.04, -5.84, 17.86], [1.55, -3.58, 17.85], [1.76, -8.13, 7.28], [-7.04, -6.16, 7.08], [3.52, -10.13, 7.23], [-5.28, -5.38, 8.97], [3.52, -7.54, 9.0], [1.76, -10.11, 8.94], [1.76, -8.15, 10.78], [-7.05, -5.94, 10.75], [3.52, -10.13, 10.76], [-5.28, -5.36, 12.51], [3.52, -7.54, 12.51], [1.76, -10.12, 12.51], [1.76, -8.14, 14.27], [-7.05, -5.92, 14.27], [3.54, -10.12, 14.29], [-5.26, -5.35, 16.02], [3.6, -7.52, 16.05], [1.76, -10.1, 16.03], [1.78, -8.12, 17.63], [-6.9, -5.7, 17.85], [3.49, -10.07, 17.8], [-5.28, -8.13, 7.28], [3.52, -6.16, 7.08], [-3.52, -10.13, 7.23], [5.28, -5.38, 8.97], [-3.52, -7.54, 9.0], [3.53, -3.36, 8.94], [-5.28, -8.15, 10.78], [3.52, -5.94, 10.75], [-3.52, -10.13, 10.76], [5.28, -5.36, 12.51], [-3.52, -7.54, 12.51], [3.52, -3.37, 12.51], [-5.31, -8.15, 14.28], [3.55, -5.96, 14.27], [-3.53, -10.13, 14.3], [5.29, -5.37, 16.04], [-3.53, -7.5, 16.03], [3.43, -3.41, 16.04], [-5.36, -8.11, 17.61], [3.66, -6.21, 18.06], [-3.68, -10.07, 17.71], [-1.76, -8.13, 7.28], [7.05, -6.16, 7.08], [-0.0, -10.13, 7.23], [0.0, -12.13, 8.97], [0.0, -7.54, 9.0], [-1.76, -10.11, 8.94], [-1.76, -8.15, 10.78], [7.04, -5.94, 10.75], [-0.0, -10.13, 10.76], [0.0, -12.11, 12.51], [-0.0, -7.54, 12.51], [-1.76, -10.12, 12.51], [-1.76, -8.15, 14.25], [7.05, -5.94, 14.28], [-0.01, -10.12, 14.28], [-0.01, -12.08, 16.04], [-0.04, -7.47, 16.08], [-1.77, -10.08, 16.11], [-1.83, -8.09, 17.8], [7.04, -6.02, 17.83], [0.05, -10.06, 17.84], [-6.93, -5.94, 31.32], [-4.99, -8.09, 30.84], [1.18, -2.56, 30.68], [-0.57, -0.46, 29.4], [5.57, -8.19, 28.73], [-5.89, -7.11, 28.33], [1.38, -2.44, 27.04], [-1.31, -1.4, 26.63], [0.4, -12.58, 26.17], [-5.56, -7.13, 24.87], [0.55, -1.42, 24.43], [6.66, -7.13, 23.97], [0.69, -12.61, 22.61], [-6.34, -8.23, 22.29], [-0.32, -2.46, 21.87], [6.89, -7.34, 20.22], [-4.16, -8.3, 19.99], [-7.01, -7.54, 19.74], [-2.52, -2.56, 31.32], [-0.59, -4.72, 30.84], [-3.22, -5.94, 30.68], [-4.97, -3.84, 29.4], [1.16, -11.57, 28.73], [-1.49, -3.74, 28.33], [-3.02, -5.82, 27.04], [-5.71, -4.78, 26.63], [4.8, -9.2, 26.17], [-1.16, -3.76, 24.87], [-3.85, -4.8, 24.41], [2.25, -10.53, 23.98], [5.09, -9.21, 22.68], [-1.98, -4.78, 22.26], [-4.73, -5.86, 21.79], [2.3, -10.52, 20.46], [0.04, -4.55, 20.07], [-3.13, -3.99, 19.74], [-2.52, -9.31, 31.32], [-0.59, -11.47, 30.84], [5.59, -5.94, 30.68], [3.84, -3.84, 29.4], [1.16, -4.82, 28.73], [-1.49, -10.49, 28.33], [5.79, -5.82, 27.04], [3.1, -4.78, 26.63], [-4.0, -9.2, 26.17], [-1.16, -10.51, 24.87], [4.99, -4.81, 24.39], [2.3, -3.74, 24.01], [-3.66, -9.21, 22.67], [-1.89, -11.55, 22.19], [4.26, -5.87, 21.71], [2.87, -3.83, 20.28], [0.05, -12.07, 19.53], [-2.11, -10.33, 19.71], [1.88, -5.94, 31.32], [3.81, -8.09, 30.84], [1.18, -9.31, 30.68], [-0.57, -7.21, 29.4], [-3.24, -8.19, 28.73], [2.91, -7.11, 28.33], [1.38, -9.19, 27.04], [-1.31, -8.15, 26.63], [0.4, -5.82, 26.17], [3.24, -7.13, 24.87], [0.57, -8.14, 24.5], [-2.14, -7.15, 24.01], [0.7, -5.75, 22.81], [2.45, -8.16, 22.35], [-0.23, -9.08, 22.0], [-1.67, -6.99, 20.48], [4.03, -8.27, 20.02], [1.48, -6.99, 20.03]], "relaxed_positions_A": [[5.29, -8.13, 7.28], [-3.52, -6.16, 7.08], [-1.76, -3.38, 7.23], [-1.76, -5.38, 8.97], [7.05, -7.54, 9.0], [-3.52, -3.36, 8.94], [5.28, -8.15, 10.78], [-3.52, -5.94, 10.75], [-1.76, -3.38, 10.76], [-1.76, -5.36, 12.51], [7.04, -7.54, 12.51], [-3.52, -3.37, 12.51], [5.31, -8.13, 14.29], [-3.53, -5.95, 14.27], [-1.77, -3.38, 14.29], [-1.78, -5.39, 15.99], [7.09, -7.53, 16.06], [-3.47, -3.42, 16.14], [5.45, -8.19, 17.82], [-3.62, -6.11, 18.08], [-1.51, -3.53, 17.82], [0.0, -1.38, 7.28], [0.0, -6.16, 7.08], [1.76, -3.38, 7.23], [1.76, -5.38, 8.97], [-7.04, -7.54, 9.0], [0.0, -3.36, 8.94], [0.0, -1.4, 10.78], [-0.0, -5.94, 10.75], [1.76, -3.38, 10.76], [1.76, -5.36, 12.51], [-7.04, -7.54, 12.51], [0.0, -3.37, 12.51], [0.0, -1.37, 14.27], [0.0, -5.97, 14.28], [1.77, -3.39, 14.27], [1.79, -5.42, 16.03], [-7.1, -7.44, 16.08], [0.04, -3.39, 15.98], [0.01, -1.46, 17.8], [-0.02, -5.81, 17.9], [1.58, -3.57, 17.89], [1.76, -8.13, 7.28], [-7.04, -6.16, 7.08], [3.52, -10.13, 7.23], [-5.28, -5.38, 8.97], [3.52, -7.54, 9.0], [1.76, -10.11, 8.94], [1.76, -8.15, 10.78], [-7.05, -5.94, 10.75], [3.52, -10.13, 10.76], [-5.28, -5.36, 12.51], [3.52, -7.54, 12.51], [1.76, -10.12, 12.51], [1.75, -8.13, 14.31], [-7.05, -5.94, 14.28], [3.54, -10.12, 14.32], [-5.26, -5.36, 16.06], [3.6, -7.53, 16.08], [1.76, -10.12, 16.08], [1.8, -8.14, 17.68], [-6.89, -5.73, 17.9], [3.52, -10.05, 17.82], [-5.28, -8.13, 7.28], [3.52, -6.16, 7.08], [-3.52, -10.13, 7.23], [5.28, -5.38, 8.97], [-3.52, -7.54, 9.0], [3.53, -3.36, 8.94], [-5.28, -8.15, 10.78], [3.52, -5.94, 10.75], [-3.52, -10.13, 10.76], [5.28, -5.36, 12.51], [-3.52, -7.54, 12.51], [3.52, -3.37, 12.51], [-5.3, -8.13, 14.31], [3.55, -5.97, 14.29], [-3.53, -10.12, 14.33], [5.27, -5.38, 16.09], [-3.51, -7.47, 16.07], [3.44, -3.42, 16.08], [-5.35, -8.1, 17.66], [3.65, -6.22, 18.07], [-3.7, -10.04, 17.77], [-1.76, -8.13, 7.28], [7.05, -6.16, 7.08], [-0.0, -10.13, 7.23], [0.0, -12.13, 8.97], [0.0, -7.54, 9.0], [-1.76, -10.11, 8.94], [-1.76, -8.15, 10.78], [7.04, -5.94, 10.75], [-0.0, -10.13, 10.76], [0.0, -12.11, 12.51], [0.0, -7.54, 12.51], [-1.76, -10.12, 12.51], [-1.76, -8.13, 14.3], [7.05, -5.94, 14.3], [-0.02, -10.12, 14.31], [-0.0, -12.1, 16.1], [-0.04, -7.45, 16.15], [-1.77, -10.09, 16.17], [-1.83, -8.09, 17.89], [7.04, -6.01, 17.9], [0.03, -10.06, 17.91], [-6.93, -5.92, 31.43], [-5.0, -8.08, 30.95], [1.18, -2.55, 30.79], [-0.57, -0.45, 29.51], [5.56, -8.18, 28.84], [-5.9, -7.1, 28.44], [1.38, -2.43, 27.15], [-1.31, -1.39, 26.74], [0.4, -12.56, 26.28], [-5.57, -7.12, 24.99], [0.54, -1.41, 24.52], [6.65, -7.13, 24.08], [0.63, -12.59, 22.71], [-6.39, -8.18, 22.39], [-0.34, -2.44, 21.91], [6.83, -7.29, 20.34], [-4.25, -8.34, 20.13], [-7.0, -7.52, 19.78], [-2.53, -2.55, 31.43], [-0.6, -4.7, 30.95], [-3.23, -5.92, 30.79], [-4.97, -3.83, 29.51], [1.16, -11.55, 28.84], [-1.49, -3.72, 28.44], [-3.02, -5.8, 27.15], [-5.71, -4.76, 26.74], [4.8, -9.19, 26.28], [-1.17, -3.74, 24.99], [-3.87, -4.79, 24.53], [2.23, -10.53, 24.08], [5.06, -9.19, 22.78], [-2.03, -4.75, 22.38], [-4.73, -5.83, 21.9], [2.32, -10.49, 20.58], [-0.05, -4.64, 20.18], [-3.13, -3.97, 19.81], [-2.53, -9.3, 31.43], [-0.6, -11.45, 30.95], [5.58, -5.92, 30.79], [3.83, -3.83, 29.51], [1.16, -4.8, 28.84], [-1.49, -10.47, 28.44], [5.78, -5.8, 27.15], [3.09, -4.76, 26.74], [-4.01, -9.19, 26.28], [-1.17, -10.49, 24.99], [4.97, -4.8, 24.53], [2.28, -3.73, 24.12], [-3.71, -9.21, 22.8], [-1.96, -11.54, 22.28], [4.18, -5.86, 21.86], [2.73, -3.83, 20.48], [0.05, -12.05, 19.62], [-2.15, -10.37, 19.79], [1.87, -5.92, 31.43], [3.81, -8.08, 30.95], [1.18, -9.3, 30.79], [-0.57, -7.2, 29.51], [-3.25, -8.18, 28.84], [2.91, -7.1, 28.44], [1.38, -9.18, 27.15], [-1.31, -8.14, 26.74], [0.4, -5.81, 26.28], [3.24, -7.12, 24.99], [0.55, -8.13, 24.62], [-2.15, -7.13, 24.13], [0.69, -5.74, 22.89], [2.39, -8.15, 22.45], [-0.28, -9.06, 22.12], [-1.74, -7.01, 20.59], [4.02, -8.23, 20.12], [1.39, -7.06, 20.06]], "largest_force_eV_per_A": 0.04}, "run_times": ["structure search with the learned potential PET-MAD and D3 (177 atoms): 306 s on 16 vCPUs (AMD EPYC).", "r²SCAN+rVV10 relaxation of a slab in our DFT code, 3 runs (72 to 177 atoms): 144 to 274 s each on 16 vCPUs (AMD EPYC).", "r²SCAN+rVV10 single point of a slab in our DFT code (177 atoms): 714 s on 60 vCPUs (Intel Xeon).", "r²SCAN+rVV10 single point of a slab in our DFT code, 2 runs (72 to 105 atoms): 89 to 116 s each on 16 vCPUs (AMD EPYC, Intel Xeon)."]}